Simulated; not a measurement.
{"formula": "Mg5Ir", "space_group": "C2/m", "property": "orbital make-up of the electronic states", "method": {"name": "r²SCAN, with Löwdin's projections of the states", "program": "our DFT code", "known_error": "In our tests on 61 crystals, our DFT code and VASP agreed within 0.05 eV on a centre and 1 point on a share nine times in ten, but another choice of orbitals often changes a share by 10 to 60% of itself, and typically moves a centre by 0.1 eV, or by 0.3 for an early metal's d and 0.7 for a metal's p."}, "notes": ["Our DFT code projects the states on free atoms' orbitals, made orthogonal by Löwdin's method, and our own script averages over energy, so counts and shares are approximate.", "A shell's centre is the mean energy of the middle 80% of its filled states, over all its element's atoms, and its marks are the means around their 10% and 90% points. Its count includes its share of the bonds, so a formally empty shell has one too.", "Energies are from the Fermi level, and states are counted down to −12 eV. A shell may have gaps between its marks, so its centre is a mean and needn't be a level. Weight in a distant band can pull a mark far out, and the centre too.", "Densities of states are of both spins, and are converged to about 5%, except beside narrow peaks and in dips. Those at the Fermi level are averaged over about 0.1 eV, so beside a steep edge they take in its tail.", "These states are calculated without spin–orbit coupling, which would split Ir 5d."], "caution": "Some of these results are doubtful; see the notes after them.", "structure": {"cell": {"a": 10.57, "b": 3.22, "c": 7.29, "beta": 110.69}, "sites": [["Mg", "2a", 0, 0, 0], ["Mg", "4i", 0.3393, 0, 0.2082], ["Mg", "4i", 0.356, 0, 0.6409], ["Ir", "2c", 0, 0, 0.5]], "relaxed_in": "r²SCAN", "starting_structure": "a calculated one from the Alexandria database"}, "values": {"filled_shells": {"Ir 5d": {"electrons_per_atom": 8.7, "centre_eV": -2.4, "lower_mark_eV": -3.8, "upper_mark_eV": -1.2}}, "states_at_the_fermi_level_per_eV_per_atom": 0.3, "mean_states_per_eV_per_atom_in_ranges_from_the_fermi_level": {"−1.5 to 0 eV": 0.46, "−0.3 to 0 eV": 0.3, "0 to 0.3 eV": 0.28, "0 to 1.5 eV": 0.34}, "shares_at_the_fermi_level_percent": {"Ir 5d": 17, "the rest": 83}, "states_at_the_fermi_level_per_eV_per_atom_of_its_element": {"Ir 5d": 0.3}}, "ground_state": {"method": "r²SCAN", "program": "our DFT code", "energy_above_hull_meV_per_atom": 77, "magnetic_order": "none"}, "notes_on_the_results": {"notes": ["Within 1.5 eV of the Fermi level the density of states, per eV and atom and averaged over about 0.1 eV, is highest (0.84) at −1.45 eV. Within 1.5 eV of the Fermi level it is lowest (0.24) at +0.50 eV.", "The rest of the states lies in shells that aren't named, such as most elements' outer s, or in no orbital, as between the atoms. At the Fermi level it is so large that the named shells are a poor description. Most metals' empty p shells aren't projected on, so their neighbours' counts and shares take in part of that weight."]}, "run_times": {"this_property": ["Our DFT code, r²SCAN single point with density of states (6 atoms, 720 k-points, 4,410-point k-mesh for the density of states): 25 s on 16 vCPUs (AMD EPYC)."]}}